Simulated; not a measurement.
{"material": "amorphous Nb₀.₆Hf₀.₄O₂.₃ on InGaAs₂", "family": "amorphous insulators on silicon, germanium and other cubic channels", "design": {"channel": "InGaAs2", "host": "Nb", "guest": "Hf", "share": 0.4, "nitrogen": 0}, "what": "one periodic stack of amorphous Nb₀.₆Hf₀.₄O₂.₃ and InGaAs₂(001), with two interfaces", "formula": "Ga24Hf16In24Nb24As40O104", "method": "A stack is periodic, with two abrupt interfaces on InGaAs₂(001), and has no native oxide, interlayer, hydrogen or fixed charge. Both of the channel's faces end in Ga and In. The insulator has just enough extra anions to take the electrons of the faces' cut bonds. The channel is an unstrained, ordered cell of eight atoms, and not a random alloy. The insulator was melted and quenched between the faces by the learned potential PET-MAD, with every mass set to 25 u, under restraints that keep the channel whole, its back bonds free of anions, the anions apart and the film unpolarised. Then r²SCAN relaxed it for up to about eight steps at one k-point, with the channel's inner planes held, and lined up the two sides by the potentials at their atoms. The insulator's edges are medians over 6 cells of the glass alone, which PET-MAD quenched and r²SCAN relaxed. They are from PBE0 with 1/ε∞ of exact exchange, in one snapshot of PET-MAD's zero-point and 300 K vibrations. The channel's edges are HSE06's at r²SCAN's lattice, with the valence edge raised as spin–orbit coupling raises r²SCAN's. The code is our DFT code, but for the channel's lattice and spin–orbit shift and the glass's ε∞, which are VASP's.", "check_against_measurements": {"summary": "This method failed its check, against internal photoemission from one group on 12 channels and photoemission from seven groups on silicon. Between channels, a change in the insulator's conduction edge over the channel's valence edge was 0.68 eV off (root mean square), where 0.5 was allowed and predicting no change gives 0.70. A change of insulator was 0.69 eV off for electrons, against 0.64, and 0.87 for holes, against 0.92. Without silica, both were about twice as far off as predicting no change. Against internal photoemission, the conduction edges of insulators other than silica lay 0.5 eV too low on silicon, on average, and 0.5 eV too high on germanium. Barriers for holes were 0.7 eV too high on average, and Al₂O₃'s and HfO₂'s on silicon 0.9 to 2.3 eV too high. Nine of the alloy channels weren't compared, SiGe among them. The channel's gap, which the barrier for electrons subtracts, is unchecked, as are the density, the permittivity and the bonds.", "properties": {}}, "caveats": ["The potential feels no long-range field, and it sets where the ions near the interface end up, and so the interface's dipole. Melting eight pairs again in r²SCAN moved their mean barriers by up to 0.7 eV, and the standard errors leave that out.", "A stack has a gap if r²SCAN gives it over 0.3 eV at its one k-point. The others are averaged in, and the mean is unsound if they are the majority.", "By our own rule, a cell is partly crystallised if its cations' strongest Bragg peak is over half a perfect crystal's. Glassy ones have 0.15 to 0.4 of it, and some lie between.", "The hybrid's gaps of these glasses can miss those of real films by about 2 eV either way. Silica's is 9.9 eV against a measured 8.9 (Afanas'ev and Stesmans, 2000)."], "this_stack": {"electron_barrier_ev": 1.424, "hole_barrier_ev": 3.266, "r2scan_gap_at_one_k_point_ev": 0.88}, "mean_of_all_stacks": {"electron_barrier_ev": 1.423, "hole_barrier_ev": 3.266, "percent_with_a_gap": 100.0}, "partly_crystallised": false, "strongest_bragg_peak_of_the_cations": 0.197, "mean_atom_of_the_channel_faces": {"bonds_to_insulator_anions": 2.312, "bonds_to_insulator_cations": 0.062, "bonds_along_the_face": 0.0, "share_with_under_four_bonds": 0.0}, "largest_force_left_ev_angstrom": 0.427, "quench_ps": 13.8, "structure_from_learned_potential": {"lattice_angstrom": [[11.782, 0.0, 0.0], [0.0, 11.782, 0.0], [0.0, 0.0, 35.514]], "sites_fractional": [["Ga", 0.9772, 0.9735, 0.4056], ["In", 0.288, 0.2953, 0.4135], ["Ga", 0.9972, 0.5211, 0.4101], ["In", 0.2446, 0.7307, 0.4148], ["Ga", 0.4599, 0.9734, 0.4086], ["In", 0.8127, 0.249, 0.4351], ["Ga", 0.4815, 0.5103, 0.4193], ["In", 0.7489, 0.7615, 0.4171], ["As", 0.1104, 0.3766, 0.3753], ["As", 0.3767, 0.1308, 0.3724], ["As", 0.117, 0.8629, 0.3726], ["As", 0.3795, 0.6183, 0.3696], ["As", 0.6266, 0.3709, 0.3856], ["As", 0.8827, 0.1306, 0.3739], ["As", 0.6079, 0.8698, 0.3725], ["As", 0.8743, 0.6355, 0.3708], ["Ga", 0.0021, 0.2519, 0.332], ["In", 0.2473, 0.0004, 0.3316], ["Ga", 0.9976, 0.7483, 0.3302], ["In", 0.243, 0.4944, 0.3307], ["Ga", 0.51, 0.2527, 0.3358], ["In", 0.745, 0.9991, 0.3325], ["Ga", 0.4962, 0.7453, 0.331], ["In", 0.7417, 0.4909, 0.3349], ["As", 0.1151, 0.125, 0.2903], ["As", 0.385, 0.375, 0.2903], ["As", 0.1151, 0.625, 0.2903], ["As", 0.385, 0.875, 0.2903], ["As", 0.6151, 0.125, 0.2903], ["As", 0.885, 0.375, 0.2903], ["As", 0.6151, 0.625, 0.2903], ["As", 0.885, 0.875, 0.2903], ["Ga", 0.0, 0.0, 0.2488], ["In", 0.25, 0.25, 0.2488], ["Ga", 0.0, 0.5, 0.2488], ["In", 0.25, 0.75, 0.2488], ["Ga", 0.5, 0.0, 0.2488], ["In", 0.75, 0.25, 0.2488], ["Ga", 0.5, 0.5, 0.2488], ["In", 0.75, 0.75, 0.2488], ["As", 0.1151, 0.375, 0.2073], ["As", 0.385, 0.125, 0.2073], ["As", 0.1151, 0.875, 0.2073], ["As", 0.385, 0.625, 0.2073], ["As", 0.6151, 0.375, 0.2073], ["As", 0.885, 0.125, 0.2073], ["As", 0.6151, 0.875, 0.2073], ["As", 0.885, 0.625, 0.2073], ["Ga", 0.0, 0.25, 0.1659], ["In", 0.25, 0.0, 0.1659], ["Ga", 0.0, 0.75, 0.1659], ["In", 0.25, 0.5, 0.1659], ["Ga", 0.5, 0.25, 0.1659], ["In", 0.75, 0.0, 0.1659], ["Ga", 0.5, 0.75, 0.1659], ["In", 0.75, 0.5, 0.1659], ["As", 0.1151, 0.125, 0.1244], ["As", 0.385, 0.375, 0.1244], ["As", 0.1151, 0.625, 0.1244], ["As", 0.385, 0.875, 0.1244], ["As", 0.6151, 0.125, 0.1244], ["As", 0.885, 0.375, 0.1244], ["As", 0.6151, 0.625, 0.1244], ["As", 0.885, 0.875, 0.1244], ["Ga", 0.9958, 0.001, 0.0823], ["In", 0.2503, 0.2546, 0.0827], ["Ga", 0.9934, 0.5059, 0.0834], ["In", 0.2437, 0.755, 0.0848], ["Ga", 0.4982, 0.0087, 0.0852], ["In", 0.7485, 0.2528, 0.0802], ["Ga", 0.5021, 0.5004, 0.0823], ["In", 0.754, 0.7494, 0.0818], ["As", 0.1088, 0.3803, 0.0436], ["As", 0.4023, 0.1447, 0.0428], ["As", 0.1077, 0.8721, 0.0419], ["As", 0.3841, 0.6345, 0.0451], ["As", 0.6206, 0.387, 0.0371], ["As", 0.8778, 0.1174, 0.0379], ["As", 0.6177, 0.8906, 0.0462], ["As", 0.8917, 0.6318, 0.0375], ["Ga", 0.0307, 0.2201, 0.0064], ["In", 0.2744, 0.9914, 0.0158], ["Ga", 0.0153, 0.7472, 0.9906], ["In", 0.2174, 0.541, 0.0086], ["Ga", 0.525, 0.2509, 0.993], ["In", 0.7124, 0.0179, 0.9947], ["Ga", 0.4846, 0.7809, 0.01], ["In", 0.778, 0.4889, 0.9941], ["Hf", 0.6787, 0.7658, 0.8458], ["O", 0.8051, 0.8471, 0.6628], ["O", 0.1278, 0.3334, 0.823], ["O", 0.6061, 0.688, 0.897], ["O", 0.1463, 0.6726, 0.5399], ["O", 0.6105, 0.23, 0.8872], ["O", 0.0969, 0.534, 0.6452], ["O", 0.8684, 0.8901, 0.4338], ["O", 0.9489, 0.9389, 0.8651], ["O", 0.0016, 0.9565, 0.6757], ["O", 0.6182, 0.9314, 0.8446], ["Hf", 0.0868, 0.9615, 0.6275], ["Nb", 0.7756, 0.6254, 0.5948], ["O", 0.6926, 0.635, 0.8081], ["O", 0.6408, 0.138, 0.8253], ["O", 0.3863, 0.408, 0.4392], ["O", 0.1949, 0.9145, 0.9466], ["O", 0.2149, 0.6734, 0.7954], ["Nb", 0.4373, 0.6605, 0.8894], ["O", 0.2829, 0.1442, 0.8309], ["Nb", 0.0918, 0.655, 0.8271], ["O", 0.8524, 0.3122, 0.827], ["O", 0.1114, 0.9954, 0.8159], ["O", 0.846, 0.6047, 0.6511], ["O", 0.3659, 0.7923, 0.9124], ["O", 0.874, 0.4662, 0.4421], ["O", 0.0907, 0.779, 0.6214], ["Nb", 0.256, 0.9753, 0.8452], ["O", 0.0186, 0.7208, 0.6943], ["O", 0.7652, 0.3928, 0.5085], ["Hf", 0.7095, 0.0006, 0.7995], ["O", 0.5591, 0.9401, 0.6176], ["O", 0.6496, 0.4311, 0.8655], ["O", 0.6695, 0.6974, 0.6277], ["Nb", 0.0117, 0.6498, 0.6437], ["O", 0.6005, 0.854, 0.4705], ["O", 0.516, 0.6316, 0.4497], ["O", 0.1558, 0.4428, 0.9357], ["O", 0.7436, 0.7833, 0.5713], ["O", 0.3283, 0.4267, 0.9823], ["O", 0.472, 0.3199, 0.9463], ["Nb", 0.2031, 0.2441, 0.8602], ["O", 0.382, 0.856, 0.4309], ["O", 0.3046, 0.5998, 0.9249], ["O", 0.9312, 0.4261, 0.972], ["Nb", 0.2788, 0.9879, 0.5423], ["Hf", 0.5691, 0.0988, 0.5829], ["O", 0.3224, 0.0818, 0.95], ["Hf", 0.6848, 0.7554, 0.5167], ["O", 0.7364, 0.0469, 0.5935], ["O", 0.7542, 0.6013, 0.5381], ["O", 0.1435, 0.1079, 0.9955], ["Nb", 0.596, 0.3746, 0.9128], ["O", 0.3487, 0.6117, 0.851], ["Hf", 0.0397, 0.7812, 0.5623], ["O", 0.0459, 0.2819, 0.8831], ["O", 0.3004, 0.3318, 0.8894], ["Nb", 0.932, 0.8464, 0.7067], ["O", 0.9637, 0.2522, 0.4702], ["O", 0.9365, 0.4566, 0.8894], ["Nb", 0.9815, 0.3851, 0.8438], ["O", 0.6288, 0.1538, 0.9745], ["Nb", 0.393, 0.9522, 0.9322], ["O", 0.4862, 0.1536, 0.6285], ["Nb", 0.1516, 0.5936, 0.4928], ["O", 0.0346, 0.0231, 0.454], ["O", 0.3923, 0.8847, 0.9855], ["Nb", 0.6301, 0.0163, 0.4824], ["O", 0.9834, 0.0168, 0.9397], ["O", 0.1162, 0.6544, 0.8785], ["O", 0.9713, 0.821, 0.513], ["O", 0.9353, 0.6577, 0.5891], ["O", 0.5658, 0.0656, 0.5266], ["Hf", 0.381, 0.7147, 0.8021], ["O", 0.7632, 0.0987, 0.4687], ["Nb", 0.5248, 0.8905, 0.7239], ["Hf", 0.4403, 0.7586, 0.477], ["O", 0.0394, 0.2325, 0.9533], ["O", 0.6162, 0.2612, 0.5673], ["O", 0.7844, 0.6262, 0.9551], ["Nb", 0.7421, 0.3478, 0.5595], ["O", 0.3937, 0.0313, 0.5769], ["O", 0.4327, 0.9828, 0.6952], ["Nb", 0.0148, 0.381, 0.9315], ["O", 0.7411, 0.4651, 0.5959], ["O", 0.4801, 0.5029, 0.91], ["O", 0.7911, 0.8558, 0.8118], ["O", 0.471, 0.5783, 0.7797], ["Hf", 0.7245, 0.6869, 0.6852], ["O", 0.8547, 0.2518, 0.5708], ["Hf", 0.7207, 0.884, 0.6156], ["O", 0.7578, 0.0316, 0.8996], ["Nb", 0.0811, 0.1547, 0.4814], ["O", 0.5506, 0.9688, 0.9307], ["O", 0.9756, 0.9048, 0.7541], ["O", 0.5288, 0.0598, 0.446], ["O", 0.5267, 0.7294, 0.5253], ["O", 0.3293, 0.8812, 0.8137], ["O", 0.3444, 0.8946, 0.509], ["O", 0.0026, 0.7895, 0.9396], ["Hf", 0.4085, 0.0135, 0.6397], ["O", 0.7519, 0.9196, 0.513], ["Hf", 0.1703, 0.7498, 0.9223], ["O", 0.1941, 0.206, 0.4525], ["O", 0.0956, 0.6078, 0.4385], ["O", 0.5882, 0.7929, 0.6904], ["O", 0.1907, 0.8711, 0.8765], ["Hf", 0.5937, 0.0557, 0.8824], ["O", 0.0034, 0.5237, 0.8167], ["O", 0.9995, 0.7722, 0.8171], ["O", 0.7672, 0.6753, 0.4704], ["O", 0.7851, 0.794, 0.8917], ["O", 0.2815, 0.6834, 0.472], ["O", 0.8073, 0.7599, 0.7267], ["O", 0.8673, 0.0608, 0.8001], ["Nb", 0.3321, 0.4398, 0.9318], ["O", 0.4482, 0.7989, 0.7567], ["O", 0.1963, 0.4578, 0.5008], ["O", 0.5739, 0.7294, 0.9713], ["Nb", 0.6997, 0.7424, 0.9403], ["O", 0.1719, 0.1079, 0.8923], ["O", 0.4036, 0.0105, 0.8796], ["O", 0.9751, 0.5602, 0.5052], ["O", 0.9324, 0.9156, 0.5907], ["Hf", 0.9007, 0.9471, 0.4879], ["Hf", 0.6851, 0.302, 0.8319], ["O", 0.1605, 0.9124, 0.5681], ["O", 0.2443, 0.9988, 0.6403], ["O", 0.1961, 0.1076, 0.5208], ["Nb", 0.6203, 0.5426, 0.7733], ["Nb", 0.967, 0.9369, 0.8075], ["O", 0.5032, 0.7438, 0.8418], ["Nb", 0.8764, 0.9298, 0.9098], ["O", 0.1502, 0.672, 0.9763], ["O", 0.7054, 0.4016, 0.9458], ["Nb", 0.1357, 0.0644, 0.9427], ["O", 0.7741, 0.8811, 0.9594], ["O", 0.6329, 0.9774, 0.7505], ["O", 0.9622, 0.0718, 0.5225], ["Nb", 0.8357, 0.5334, 0.4888], ["Hf", 0.9062, 0.0803, 0.5754], ["O", 0.6399, 0.3873, 0.7864], ["O", 0.0304, 0.1098, 0.6083], ["O", 0.6615, 0.5716, 0.7236]]}, "structure_after_r2scan": {"lattice_angstrom": [[11.782, 0.0, 0.0], [0.0, 11.782, 0.0], [0.0, 0.0, 35.514]], "sites_fractional": [["Ga", 0.9762, 0.9706, 0.4052], ["In", 0.292, 0.2942, 0.4135], ["Ga", 0.9997, 0.5151, 0.4082], ["In", 0.2511, 0.7336, 0.4127], ["Ga", 0.4692, 0.972, 0.4068], ["In", 0.8388, 0.2512, 0.4418], ["Ga", 0.491, 0.5054, 0.4127], ["In", 0.7398, 0.7598, 0.4188], ["As", 0.1129, 0.3707, 0.375], ["As", 0.3825, 0.1306, 0.3723], ["As", 0.1168, 0.8623, 0.3719], ["As", 0.3806, 0.6205, 0.3672], ["As", 0.6293, 0.3657, 0.3831], ["As", 0.8826, 0.1342, 0.3766], ["As", 0.6111, 0.8666, 0.3703], ["As", 0.8728, 0.6357, 0.3721], ["Ga", 0.001, 0.2497, 0.3321], ["In", 0.2491, 0.0021, 0.3322], ["Ga", 0.9962, 0.746, 0.3304], ["In", 0.2423, 0.4935, 0.3306], ["Ga", 0.5115, 0.2552, 0.335], ["In", 0.7473, 0.0019, 0.3331], ["Ga", 0.4965, 0.7458, 0.3294], ["In", 0.7423, 0.4915, 0.3347], ["As", 0.1151, 0.125, 0.2903], ["As", 0.385, 0.375, 0.2903], ["As", 0.1151, 0.625, 0.2903], ["As", 0.385, 0.875, 0.2903], ["As", 0.6151, 0.125, 0.2903], ["As", 0.885, 0.375, 0.2903], ["As", 0.6151, 0.625, 0.2903], ["As", 0.885, 0.875, 0.2903], ["Ga", 0.0, 0.0, 0.2488], ["In", 0.25, 0.25, 0.2488], ["Ga", 0.0, 0.5, 0.2488], ["In", 0.25, 0.75, 0.2488], ["Ga", 0.5, 0.0, 0.2488], ["In", 0.75, 0.25, 0.2488], ["Ga", 0.5, 0.5, 0.2488], ["In", 0.75, 0.75, 0.2488], ["As", 0.1151, 0.375, 0.2073], ["As", 0.385, 0.125, 0.2073], ["As", 0.1151, 0.875, 0.2073], ["As", 0.385, 0.625, 0.2073], ["As", 0.6151, 0.375, 0.2073], ["As", 0.885, 0.125, 0.2073], ["As", 0.6151, 0.875, 0.2073], ["As", 0.885, 0.625, 0.2073], ["Ga", 0.0, 0.25, 0.1659], ["In", 0.25, 0.0, 0.1659], ["Ga", 0.0, 0.75, 0.1659], ["In", 0.25, 0.5, 0.1659], ["Ga", 0.5, 0.25, 0.1659], ["In", 0.75, 0.0, 0.1659], ["Ga", 0.5, 0.75, 0.1659], ["In", 0.75, 0.5, 0.1659], ["As", 0.1151, 0.125, 0.1244], ["As", 0.385, 0.375, 0.1244], ["As", 0.1151, 0.625, 0.1244], ["As", 0.385, 0.875, 0.1244], ["As", 0.6151, 0.125, 0.1244], ["As", 0.885, 0.375, 0.1244], ["As", 0.6151, 0.625, 0.1244], ["As", 0.885, 0.875, 0.1244], ["Ga", 0.9986, 0.9958, 0.0822], ["In", 0.2514, 0.2538, 0.0823], ["Ga", 0.9953, 0.5039, 0.0833], ["In", 0.246, 0.7505, 0.0841], ["Ga", 0.5003, 0.0054, 0.0847], ["In", 0.7487, 0.2503, 0.0809], ["Ga", 0.5018, 0.4967, 0.082], ["In", 0.7534, 0.7491, 0.082], ["As", 0.1038, 0.3711, 0.0428], ["As", 0.4067, 0.1429, 0.0423], ["As", 0.11, 0.8684, 0.0403], ["As", 0.3772, 0.621, 0.0437], ["As", 0.6177, 0.3763, 0.0362], ["As", 0.8737, 0.1088, 0.0389], ["As", 0.6129, 0.8819, 0.0447], ["As", 0.8913, 0.6296, 0.038], ["Ga", 0.0231, 0.2104, 0.0061], ["In", 0.2762, 0.9929, 0.0154], ["Ga", 0.015, 0.7384, 0.9917], ["In", 0.215, 0.522, 0.005], ["Ga", 0.5294, 0.2322, 0.9907], ["In", 0.719, 0.0057, 0.9941], ["Ga", 0.4763, 0.769, 0.0098], ["In", 0.7776, 0.4804, 0.997], ["Hf", 0.6697, 0.7513, 0.8471], ["O", 0.816, 0.8203, 0.6597], ["O", 0.1231, 0.3079, 0.8225], ["O", 0.5989, 0.6703, 0.8966], ["O", 0.1597, 0.6546, 0.5367], ["O", 0.6301, 0.2245, 0.8891], ["O", 0.1063, 0.5124, 0.6404], ["O", 0.8699, 0.8852, 0.4339], ["O", 0.9446, 0.9134, 0.8667], ["O", 0.014, 0.9305, 0.6737], ["O", 0.6211, 0.9222, 0.8502], ["Hf", 0.1064, 0.9376, 0.6266], ["Nb", 0.7816, 0.6002, 0.5957], ["O", 0.6818, 0.6221, 0.8073], ["O", 0.6489, 0.1284, 0.8288], ["O", 0.3888, 0.4147, 0.4354], ["O", 0.1884, 0.8966, 0.9401], ["O", 0.2094, 0.6639, 0.7979], ["Nb", 0.4325, 0.6415, 0.8894], ["O", 0.2669, 0.1142, 0.831], ["Nb", 0.0954, 0.6528, 0.8335], ["O", 0.8545, 0.305, 0.8261], ["O", 0.0942, 0.9703, 0.8145], ["O", 0.8572, 0.583, 0.6497], ["O", 0.3567, 0.7692, 0.9128], ["O", 0.8825, 0.4463, 0.4407], ["O", 0.0991, 0.7585, 0.6189], ["Nb", 0.2395, 0.9423, 0.8416], ["O", 0.0331, 0.6984, 0.6921], ["O", 0.7791, 0.3714, 0.5034], ["Hf", 0.6991, 0.9864, 0.8021], ["O", 0.5901, 0.9283, 0.6148], ["O", 0.6521, 0.4253, 0.8664], ["O", 0.6671, 0.6443, 0.6276], ["Nb", 0.0209, 0.6286, 0.6418], ["O", 0.6214, 0.8391, 0.4672], ["O", 0.5332, 0.629, 0.4422], ["O", 0.158, 0.4217, 0.9391], ["O", 0.7457, 0.7593, 0.573], ["O", 0.3351, 0.408, 0.9823], ["O", 0.4753, 0.3008, 0.9443], ["Nb", 0.1974, 0.2209, 0.8604], ["O", 0.392, 0.8534, 0.4296], ["O", 0.302, 0.5784, 0.9253], ["O", 0.9321, 0.423, 0.9739], ["Nb", 0.2916, 0.9646, 0.5423], ["Hf", 0.588, 0.0817, 0.5808], ["O", 0.3125, 0.0656, 0.952], ["Hf", 0.6975, 0.7384, 0.5166], ["O", 0.7595, 0.0472, 0.5916], ["O", 0.7653, 0.5806, 0.5363], ["O", 0.1376, 0.1019, 0.9947], ["Nb", 0.6015, 0.3669, 0.9139], ["O", 0.3445, 0.5935, 0.8507], ["Hf", 0.0524, 0.7563, 0.56], ["O", 0.0491, 0.2767, 0.8844], ["O", 0.2991, 0.3079, 0.8895], ["Nb", 0.9415, 0.8208, 0.7047], ["O", 0.9906, 0.242, 0.4742], ["O", 0.9295, 0.4408, 0.8907], ["Nb", 0.9846, 0.3747, 0.8447], ["O", 0.6277, 0.1327, 0.9692], ["Nb", 0.38, 0.9353, 0.9322], ["O", 0.4978, 0.1336, 0.625], ["Nb", 0.165, 0.5799, 0.4882], ["O", 0.0452, 0.0109, 0.4528], ["O", 0.3811, 0.8699, 0.9851], ["Nb", 0.6487, 0.0041, 0.4812], ["O", 0.9788, 0.9969, 0.9443], ["O", 0.1043, 0.6177, 0.8851], ["O", 0.9804, 0.8034, 0.5121], ["O", 0.9435, 0.6401, 0.5876], ["O", 0.5775, 0.0449, 0.5249], ["Hf", 0.3769, 0.6969, 0.8008], ["O", 0.7807, 0.0928, 0.4718], ["Nb", 0.5237, 0.8665, 0.7237], ["Hf", 0.4546, 0.7463, 0.4725], ["O", 0.0205, 0.2216, 0.9533], ["O", 0.6363, 0.2414, 0.5633], ["O", 0.7757, 0.6108, 0.9556], ["Nb", 0.7601, 0.3287, 0.555], ["O", 0.412, 0.0008, 0.575], ["O", 0.4474, 0.9631, 0.692], ["Nb", 0.0104, 0.3715, 0.9332], ["O", 0.7574, 0.4402, 0.593], ["O", 0.4745, 0.4841, 0.9087], ["O", 0.7807, 0.8384, 0.8119], ["O", 0.4647, 0.5608, 0.7781], ["Hf", 0.7262, 0.6593, 0.6838], ["O", 0.8795, 0.2406, 0.5668], ["Hf", 0.7606, 0.8819, 0.6112], ["O", 0.776, 0.0162, 0.9069], ["Nb", 0.1027, 0.1367, 0.4813], ["O", 0.5362, 0.9561, 0.9255], ["O", 0.9721, 0.8809, 0.7529], ["O", 0.5505, 0.0477, 0.4441], ["O", 0.5388, 0.7129, 0.5209], ["O", 0.3257, 0.8669, 0.8087], ["O", 0.3524, 0.8742, 0.5076], ["O", 0.9914, 0.7761, 0.9395], ["Hf", 0.4311, 0.9887, 0.6363], ["O", 0.7651, 0.9032, 0.5131], ["Hf", 0.1768, 0.7231, 0.9215], ["O", 0.2133, 0.1872, 0.4513], ["O", 0.1013, 0.6009, 0.4363], ["O", 0.5984, 0.7713, 0.6919], ["O", 0.173, 0.8153, 0.8675], ["Hf", 0.6287, 0.0501, 0.8893], ["O", 0.0193, 0.514, 0.8211], ["O", 0.984, 0.7474, 0.8183], ["O", 0.7785, 0.6615, 0.4695], ["O", 0.7778, 0.7757, 0.8926], ["O", 0.2956, 0.6708, 0.4683], ["O", 0.8201, 0.7299, 0.7233], ["O", 0.8585, 0.0385, 0.7989], ["Nb", 0.3309, 0.416, 0.9318], ["O", 0.4349, 0.7744, 0.7525], ["O", 0.2062, 0.4422, 0.4942], ["O", 0.5621, 0.7139, 0.9706], ["Nb", 0.6909, 0.7262, 0.9413], ["O", 0.15, 0.0927, 0.8928], ["O", 0.3484, 0.971, 0.8812], ["O", 0.9871, 0.5486, 0.502], ["O", 0.9313, 0.9034, 0.5908], ["Hf", 0.9138, 0.934, 0.488], ["Hf", 0.6894, 0.2945, 0.8335], ["O", 0.1659, 0.8921, 0.5664], ["O", 0.2656, 0.9647, 0.6374], ["O", 0.2172, 0.0881, 0.5204], ["Nb", 0.6146, 0.526, 0.7729], ["Nb", 0.9516, 0.9099, 0.8059], ["O", 0.4955, 0.7321, 0.8412], ["Nb", 0.8895, 0.8916, 0.913], ["O", 0.1427, 0.6572, 0.9748], ["O", 0.7069, 0.3904, 0.9483], ["Nb", 0.1272, 0.0476, 0.9431], ["O", 0.7693, 0.8594, 0.9608], ["O", 0.6216, 0.9526, 0.7541], ["O", 0.9837, 0.0531, 0.5225], ["Nb", 0.846, 0.5222, 0.4876], ["Hf", 0.9301, 0.0735, 0.5746], ["O", 0.6359, 0.3735, 0.7877], ["O", 0.0572, 0.088, 0.6074], ["O", 0.663, 0.5504, 0.7233]]}, "definitions": "The barrier for holes is the channel's valence edge less the insulator's, and that for electrons is the insulator's conduction edge less the channel's. By our own rule, the glass's valence edge passes over one filled level for every 20 anions, which in oxides usually puts it 0.2 to 0.7 eV under the highest, and with nitrogen can put it further. Its conduction edge passes over up to as many empty levels that are spread over fewer than ten atoms.", "run_times": ["r²SCAN and HSE06 on the channel's crystal in our DFT code (8 atoms): 279 s on 16 vCPUs (AMD EPYC).", "melt, quench and vibrations of the glass with PET-MAD, 6 runs (99 atoms): 2,102 to 2,988 s each on 4 vCPUs (AMD EPYC).", "r²SCAN relaxation of the glass in our DFT code, 6 runs (99 atoms): 211 to 707 s each on 16 vCPUs (AMD EPYC, Intel Xeon).", "levels of the glass in our DFT code, once with HSE06 and twice with dielectric-dependent PBE0, 6 runs (99 atoms): 361 to 695 s each on 16 vCPUs (AMD EPYC, Intel Xeon).", "melt and quench of the insulator on the channel with PET-MAD, 10 runs (232 atoms): 869 to 1,632 s each on 16 vCPUs (AMD EPYC).", "r²SCAN relaxation of the stack in our DFT code, 10 runs (232 atoms): 339 to 952 s each on 16 vCPUs (AMD EPYC, Intel Xeon)."]}